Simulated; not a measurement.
{"formula": "Hf3TcRu2", "space_group": "P4/mmm", "property": "relaxed structure and formation energy", "method": {"name": "r²SCAN", "program": "our DFT code", "known_error": "On alloys and other crystals with few anions or none in our tests, it missed measured formation enthalpies by 0.05 eV per atom and volumes by 1.5% on average. Its competing phases and elements may have used any of our builds. Put on one zero, their energies agreed within 0.13 meV per atom in nine of ten, but about one magnetic run in fifty ended in another state."}, "notes": ["A learned potential took the relaxation's first steps, and DFT finished it. No distortion of lower symmetry was looked for, except any that an order of spins or orbitals brings, so the crystal may be unstable against one.", "The values with spin–orbit coupling rest on a further run, with no atom moved. All the others leave it out.", "The hull is built from a list of measured and predicted phases of these elements, in the same method. Most of those were relaxed by a learned potential and then loosely by DFT, which in a few left the potential's cell as it was.", "In our tests the cohesive energies of 22 transition metals missed by 0.4 eV per atom on average, and a compound carries its elements' errors in proportion.", "The density takes Tc's mass number as 98.", "The states at the Fermi level are averaged over about 0.1 eV.", "A label such as Hf1 counts that element's sites, in the structure's order.", "The formation energy is relative to hcp Hf, hcp Tc and hcp Ru.", "Our list of phases has no other structure of this formula, so none was compared.", "Technetium has no stable isotope, so this crystal is radioactive."], "structure": {"cell": {"a": 3.233, "c": 9.722}, "sites": [["Hf", "1a", 0, 0, 0], ["Hf", "2g", 0, 0, 0.3348], ["Tc", "1d", 0.5, 0.5, 0.5], ["Ru", "2h", 0.5, 0.5, 0.1641]], "relaxed_in": "r²SCAN", "before_relaxation": {"source": "a calculated one from the Open Quantum Materials Database", "space_group": "P4/mmm", "cell": {"a": 3.241, "c": 9.749}, "sites": [["Hf", "1a", 0, 0, 0], ["Hf", "2g", 0, 0, 0.335], ["Tc", "1d", 0.5, 0.5, 0.5], ["Ru", "2h", 0.5, 0.5, 0.1642]]}}, "values": {"formation_energy_eV_per_atom": -0.767, "energy_above_hull_meV_per_atom": 2, "cohesive_energy_eV_per_atom": 7.09, "band_gap_eV": 0.0, "states_at_fermi_level_per_eV_per_atom": 0.33, "unenhanced_sommerfeld_coefficient_mJ_per_K2_per_mol_of_atoms": 0.78, "density_g_per_cm3": 13.65, "volume_Å3_per_atom": 16.94, "magnetic_order": "none", "formation_energy_with_spin_orbit_eV_per_atom": -0.775, "band_gap_with_spin_orbit_eV": 0.0, "states_at_fermi_level_with_spin_orbit_per_eV_per_atom": 0.34, "dimensions_of_bonding": 3, "is_polar": false, "nearest_neighbours_Å": {"Hf–Ru": 2.79, "Hf–Tc": 2.79}, "neighbours": {"Hf1": "8 Ru at 2.79 Å and 6 Hf (4 at 3.23 and 2 at 3.26 Å)", "Hf2": "4 Tc at 2.79 Å, 4 Ru at 2.82 Å and 6 Hf (1 at 3.21, 4 at 3.23 and 1 at 3.26 Å)", "Tc": "8 Hf at 2.79 Å, 4 Tc at 3.23 Å and 2 Ru at 3.27 Å", "Ru": "8 Hf (4 at 2.79 and 4 at 2.82 Å), 5 Ru (1 at 3.19 and 4 at 3.23 Å) and 1 Tc at 3.27 Å"}, "lowest_mixture_of_other_formulas": [{"formula": "Hf4TcRu3", "space_group": "Pmmm", "share_of_atoms": 0.667, "formation_energy_eV_per_atom": -0.803, "structure_is_from": "Alexandria"}, {"formula": "Hf2TcRu", "space_group": "P4/mmm", "share_of_atoms": 0.333, "formation_energy_eV_per_atom": -0.7, "structure_is_from": "Alexandria"}], "energy_above_that_mixture_meV_per_atom": 2}, "repeats": [{"of": "relaxation and ground state", "report": ["VASP relaxed Hf₃TcRu₂ again in r²SCAN, from our DFT code's structure but with its own starting spins, with VASP's own PAW files and energies of the elements. Our DFT code's values are in brackets.", "It has space group P4/mmm, with a = 3.228 Å (3.233 Å), c = 9.712 Å (9.722 Å), and no atom shifted by more than 0.002 Å within the cell.", "Formation energy: −0.787 eV per atom (−0.767).", "Volume: 16.86 Å³ per atom (16.94).", "Gap: 0.00 eV (0.00)."], "run_times": {"this_calculation": ["The learned potential PET-OMat, finite-difference Hessian to precondition DFT's relaxation (6 atoms): 9 s on 4 vCPUs (AMD EPYC)."]}}], "notes_on_the_results": {"notes": ["The relaxed crystal is itself among the listed phases, one from OQMD.", "No lower state came from starting with parallel or opposed spins."]}, "run_times": {"relaxation_and_ground_state": ["The learned potential PET-MAD, first guess at the structure, which DFT may not use (6 atoms): 16 s on 4 vCPUs (AMD EPYC).", "Our DFT code, r²SCAN single point, 12 runs: from 7 s (6 atoms, 100 k-points, spin-polarised) to 34 s (12 atoms, 200 k-points, spin-polarised, light settings) on 4 vCPUs (Intel Xeon), summing to 3.0 min.", "Our DFT code, r²SCAN relaxation (6 atoms, 384 k-points, 6 steps): 12 s on 4 vCPUs (Intel Xeon).", "Our DFT code, r²SCAN single point with band energies (6 atoms, 432 k-points, bands at 205 k-points): 25 s on 4 vCPUs (Intel Xeon).", "Our DFT code, r²SCAN single point with density of states (6 atoms, 243 k-points, 1,944-point k-mesh for the density of states): 18 s on 4 vCPUs (Intel Xeon).", "Our DFT code, r²SCAN+SOC single point with density of states (6 atoms, 243 k-points, 1,944-point k-mesh for the density of states): 16 s on 16 vCPUs (Intel Xeon).", "Together these used 21 vCPU-minutes."]}}